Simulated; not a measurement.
{"formula": "C12H13ClN2O", "space_group": "Pmn2_1", "property": "electric field gradients and quadrupole couplings", "method": {"name": "r²SCAN+rVV10", "program": "dft", "known_error": "In our tests on 74 crystals, 83 quadrupole couplings of various elements lay typically 10% from the measured ones, and within 25% four times in five, though small ones can be far off."}, "notes": ["The gradients are for atoms at rest. Vzz is the tensor's principal value of largest size. A coupling is the size of eQVzz/h, for the isotope's tabulated quadrupole moment Q (Stone, IAEA, INDC(NDS)-0833, 2021). A site's number counts its element's sites in the structure's order.", "Our tests had no ²H, and no ¹⁴N in a molecule. Where water or a CH₃, NH₃ or NH₄ group turns, a measured coupling is an average, and can be far smaller.", "The remaining notes are on the crystal's structure and ground state.", "In a crystal of molecules, the gap in r²SCAN+rVV10 was typically 35 to 45% narrower than by G₀W₀ in our tests."], "caution": "Some of these results are doubtful; see the notes after them.", "values": {"sites": {"C1": {"Vzz_1e21_V_per_m2": 3.34, "asymmetry": 0.04}, "C2": {"Vzz_1e21_V_per_m2": 1.4, "asymmetry": 0.55}, "C3": {"Vzz_1e21_V_per_m2": 4.31, "asymmetry": 0.83}, "C4": {"Vzz_1e21_V_per_m2": 1.33, "asymmetry": 0.67}, "C5": {"Vzz_1e21_V_per_m2": 2.04, "asymmetry": 0.97}, "C6": {"Vzz_1e21_V_per_m2": 4.37, "asymmetry": 0.94}, "C7": {"Vzz_1e21_V_per_m2": 1.48, "asymmetry": 0.63}, "C8": {"Vzz_1e21_V_per_m2": -3.04, "asymmetry": 0.74}, "C9": {"Vzz_1e21_V_per_m2": 2.94, "asymmetry": 0.15}, "C10": {"Vzz_1e21_V_per_m2": 2.97, "asymmetry": 0.19}, "H1": {"Vzz_1e21_V_per_m2": 2.75, "asymmetry": 0.07, "isotope": "2H", "quadrupole_coupling_size_MHz": 0.19, "highest_NQR_line_MHz": 0.146}, "H2": {"Vzz_1e21_V_per_m2": 2.59, "asymmetry": 0.05, "isotope": "2H", "quadrupole_coupling_size_MHz": 0.179, "highest_NQR_line_MHz": 0.137}, "H3": {"Vzz_1e21_V_per_m2": 2.07, "asymmetry": 0.21, "isotope": "2H", "quadrupole_coupling_size_MHz": 0.143, "highest_NQR_line_MHz": 0.115}, "H4": {"Vzz_1e21_V_per_m2": 2.77, "asymmetry": 0.09, "isotope": "2H", "quadrupole_coupling_size_MHz": 0.191, "highest_NQR_line_MHz": 0.148}, "H5": {"Vzz_1e21_V_per_m2": 2.7, "asymmetry": 0.05, "isotope": "2H", "quadrupole_coupling_size_MHz": 0.187, "highest_NQR_line_MHz": 0.142}, "H6": {"Vzz_1e21_V_per_m2": 2.78, "asymmetry": 0.04, "isotope": "2H", "quadrupole_coupling_size_MHz": 0.192, "highest_NQR_line_MHz": 0.146}, "H7": {"Vzz_1e21_V_per_m2": 2.74, "asymmetry": 0.05, "isotope": "2H", "quadrupole_coupling_size_MHz": 0.19, "highest_NQR_line_MHz": 0.145}, "H8": {"Vzz_1e21_V_per_m2": 2.8, "asymmetry": 0.07, "isotope": "2H", "quadrupole_coupling_size_MHz": 0.194, "highest_NQR_line_MHz": 0.148}, "H9": {"Vzz_1e21_V_per_m2": 2.93, "asymmetry": 0.07, "isotope": "2H", "quadrupole_coupling_size_MHz": 0.202, "highest_NQR_line_MHz": 0.155}, "O": {"Vzz_1e21_V_per_m2": -13.8, "asymmetry": 0.42, "isotope": "17O", "quadrupole_coupling_size_MHz": 8.57, "highest_NQR_line_MHz": 2.49}, "N1": {"Vzz_1e21_V_per_m2": 3.92, "asymmetry": 0.9, "isotope": "14N", "quadrupole_coupling_size_MHz": 1.94, "highest_NQR_line_MHz": 1.89}, "N2": {"Vzz_1e21_V_per_m2": -6.29, "asymmetry": 0.06, "isotope": "14N", "quadrupole_coupling_size_MHz": 3.11, "highest_NQR_line_MHz": 2.38}, "Cl": {"Vzz_1e21_V_per_m2": 3.38, "asymmetry": 0.14, "Vzz_axis": "towards a neighbouring H", "isotope": "35Cl", "quadrupole_coupling_size_MHz": 6.67, "highest_NQR_line_MHz": 3.35}}}, "structure": {"cell": {"a": 6.587, "b": 12.255, "c": 7.109}, "sites": [["C", "2a", 0, 0.0066, -0.0552], ["C", "2a", 0, 0.3646, 0.3614], ["C", "2a", 0, 0.4815, 0.3094], ["C", "2a", 0, 0.5666, 0.4368], ["C", "2a", 0, 0.6078, 0.0508], ["C", "2a", 0, 0.6733, 0.3718], ["C", "2a", 0, 0.7684, 0.5], ["C", "2a", 0, 0.8014, 0.1062], ["C", "4b", 0.1826, 0.9546, -0.0146], ["C", "4b", 0.1839, 0.8514, 0.0665], ["H", "2a", 0, 0.088, 0.8845], ["H", "2a", 0, 0.3554, 0.5139], ["H", "2a", 0, 0.4403, 0.0259], ["H", "2a", 0, 0.5511, 0.5866], ["H", "2a", 0, 0.7413, 0.6455], ["H", "4b", 0.1351, 0.8177, 0.4735], ["H", "4b", 0.1333, 0.3247, 0.301], ["H", "4b", 0.1763, 0.1904, 0.6021], ["H", "4b", 0.1748, 0.0055, 0.4531], ["O", "2a", 0, 0.6251, 0.8822], ["N", "2a", 0, 0.5048, 0.1247], ["N", "2a", 0, 0.6921, 0.1838], ["Cl", "2a", 0, 0.3125, 0.8606]], "relaxed_in": "r²SCAN+rVV10", "starting_structure": "a measured one from the Crystallography Open Database"}, "ground_state": {"method": "r²SCAN+rVV10", "program": "dft", "energy_above_hull_meV_per_atom": 173, "magnetic_order": "none"}, "notes_on_the_results": {"notes": ["Among the atoms of Cl, Vzz lies along 2 different directions.", "By Löwdin's projections, Cl's p orbital along the axis of Vzz holds 1.84 electrons, and the two across it 1.94 each on average. These counts move charge from anions to cations, so they compare only between sites with like neighbours, and to about 0.03 electron. In our tests an imbalance of under 0.2 electron followed the gradient poorly.", "Where the asymmetry is near 1, Vzz's sign and axis say little.", "The remaining notes are on the crystal's structure and ground state.", "The crystal's relaxation moved far from the starting structure.", "Its volume ends 6% smaller than in the measured structure from which it began. The calculation leaves out thermal and zero-point expansion."]}, "run_times": {"this_property": ["r²SCAN+rVV10 single point with electric field gradients (58 atoms, 72 k-points): 32 s on 16 vCPUs (Intel Xeon).", "r²SCAN+rVV10 single point (58 atoms, 72 k-points): 29 s on 16 vCPUs (AMD EPYC).", "Together these used 16 vCPU-minutes."]}}